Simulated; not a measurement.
{"title": "A matched pair for the selective deposition of Mo: MoO₂Cl₂, with aniline as the inhibitor, on TiN(100) and on Al₂O₃", "precursor": "MoO₂Cl₂ [dichlorodioxomolybdenum]", "inhibitor": "aniline", "co-reactant": "H₂ [hydrogen]", "series": ["Selective deposition: each precursor, after aniline, on two surfaces. The first is bare TiN(100), and the second is amorphous Al₂O₃ with 7.2 OH per nm²", "Selective deposition: MoO₂Cl₂ [dichlorodioxomolybdenum], after each inhibitor, on two surfaces. The first is bare TiN(100), and the second is amorphous Al₂O₃ with 7.2 OH per nm²"], "method": "Plane-wave PAW DFT, on periodic slabs. Learned potentials quenched any glass and proposed the poses and paths, and r²SCAN+rVV10 refined the lowest, so it gives the structures, bond lengths and charges. The other functionals' energies are single points on those structures, with hybrids only where the slab has a gap. A lower pose or path may exist, and only a few sorts of first reaction were searched. On a layer those were up to three sorts at what is left of the surface, and one attack on the inhibitor.", "known_errors": "Such calculations failed our test of whether they predict a measured selectivity. A kinetic rule, which we fixed beforehand, turned their energies into a call of growth on one surface, on the other, or with no selectivity. It was right for 22 of 50 published cases (44%), where always saying “no selectivity” is right for 25. Of the 25 selective cases it got 6 and had 3 backwards, and it called 9 of the other 25 selective. Where all the functionals agreed it was right for 19 of 38. On 24 further cases it got 11, as does that same guess. This tests the slabs, the energies and that rule together, and says nothing of any one energy's accuracy. The simpler comparisons of rates that are given here weren't tested themselves, and neither they nor the methods' agreement should be read as a forecast of whether or where a film grows. Each surface is one small, ideal patch, which is taken to stay as it is. A rate is that of the most reactive site that was found, however scarce, so a face with few such sites can seem as reactive as one with many. Steps, grain boundaries, dirt, later reactions, the precursor's decomposition in the gas and the growth of nuclei are left out, so a ratio of first steps' rates isn't a film's selectivity. This method's transition states missed our check against measurements: r²SCAN+rVV10 put 18 of 19, mostly of small molecules on silicon and metals, lower against the gas than experiments do, and was off by 0.38 eV on average (76% of their mean size, or 3.7 decades in a rate at 250 °C), and rev-vdW-DF2 by 0.30 eV (59%). A second check judged r²SCAN+rVV10's mean errors by pass marks that we fixed beforehand. Its measurements are mostly of small molecules, and its desorptions mostly of weakly bound ones, near 200 K. The 55 free-energy barriers to desorption from metals were 22% off, mostly too high, which passes, but is no better than guessing one value for all (rev-vdW-DF2 was 30% off, mostly too low, and misses). Without Au and Ag r²SCAN+rVV10's error is 32%, which would miss. The 31 on bare oxides and graphite were 18% off, which passes (rev-vdW-DF2 was 29% off, and misses). The 20 prefactors of desorption were 1.5 decades off, mostly too high, which only just passes, but is no better than guessing one value for all. The 16 free-energy barriers to a first reaction on metals were 26% off, mostly too low, which misses (rev-vdW-DF2 was 26% off, mostly too low, and misses). The 14 free-energy barriers to a layer's decomposition on metals were 51% off, mostly too high, which misses, and is no better than guessing one value for all (rev-vdW-DF2 was 50% off, and misses). The worst was four times too high, in a perfect layer that left its fragments no free site, and 3 more layers gave no value. The 10 chances that a precursor reacts at a collision were 4.2 decades off, too high in 8, which misses, and is no better than guessing one value for all (rev-vdW-DF2 was 4.0 decades off, too high in 8, and misses). About half of those references are our estimates from the dose that saturates a face, whereas the calculation is for its best site. The 12 chances that H₂ or CH₄ reacts at a collision with a metal were 1.6 decades off, too high in 12, which passes (rev-vdW-DF2 was 1.0 decades off, too high in 10, and passes). The 43 full layers' densities were 27% off, which misses. On metals the outcome was right for 42 of 43 molecules that react on heating, and 18 of 27 that leave whole, which misses. Another 5 of its slowest cases hadn't ended. No rate was checked for a precursor of Mo, Ru or Hf, on a native oxide, or for any precursor on a layer. The Al₂O₃ slab isn't in its lowest form. The values here count from the slab as it was prepared, unless they say otherwise.", "definitions": "Energies are electronic ones, in eV, with no zero-point term. A binding energy, a top and a reaction energy count from the surface and the molecule apart, and are negative where they lie lower. A reaction's top is its highest saddle, or what stands in for one, and its products may lie higher still. Its barrier is that top above the whole molecule's bound state, as it's given. No barrier was searched between that state and the gas or a path's start, so the desorption barrier is taken as the binding's size. A reaction's values are those of the site where its path was followed, and its product may lie lower at another. A table of the fastest reaction's rates takes each method's own fastest at each temperature. But on a layer each reaction's way in from the gas was followed too, and gives the top where it's the harder step. A layer's loss counts from the intact layer, with any co-reactant apart. It's that of one of the better-held molecules, so a weaker one may go sooner, and the last ones later. A method that has no value for it is given r²SCAN+rVV10's in the fates. Those and the uptakes are a freshly dosed layer's, before any co-reactant. A star marks what is bound to the surface, and ·H a molecule or ligand that has taken up a hydrogen.", "rates": {"about": "Rates are by transition-state theory, from each named method's energies on r²SCAN+rVV10's structures, with a value for each temperature. The spread is the range of the methods' logarithms. rev-vdW-DF2 and optB88-vdW are close kin, so their agreement shows little. Gases are ideal, with their translation, rigid rotation, symmetry number and spin. Calculated vibrations are r²SCAN+rVV10's harmonic ones, of the whole molecule and of the surface's light atoms that it engages. A small imaginary one counts as real, and any under 50 cm⁻¹ is raised to that. Vibrations from the clean face are r²SCAN+rVV10's harmonic ones for the same sort of state without the inhibitor, so they leave out any entropy that crowding takes. Estimated vibrations come from a rule of ours, which turns a gas's rigid motions into soft vibrations and is fitted to calculated ones, so their prefactors are only typical ones. On 919 calculated states, most of them outside that fit, it misses the free energy's thermal part by 12% on average (about 13-fold in a rate at 280 °C), and by far more with bulky ligands, so it's shifted to match a like calculated state where there is one. Every site is taken to cover 0.2 nm², to match the calculated one, to ignore its neighbours and to trap each molecule that strikes it while it's empty. Desorption follows from that by detailed balance. “At once” marks a constant over kT/h, about 10¹³ s⁻¹, where this theory fails and no spread is given. A reaction's rate is how fast an unreacted site is converted for good, if that were its only reaction. A product can fall back until its by-product leaves, or until a further step uses it up, which is assumed to take a second. Only the time that a site spends unreacted is counted, so a rate can exceed that step's. A layer's group that leaves as a molecule counts as lost only once it's in the gas. An H atom that splits off an arriving molecule on a metal is assumed not to return. The rate includes the wait for a molecule, so it can't exceed the collisions, and methods that all reach that limit may still differ on the barrier. Tunnelling, other conformers and a weakly bound molecule's free gliding are left out, so the spread isn't the whole error. These are single steps on an ideal face, and not rates of growth.", "celsius": [250, 400, 550], "pressures_Pa": {"precursor": 10, "inhibitor": 100, "co-reactant": 100}}, "surfaces": {"TiN(100)": {"is": "bare TiN(100)", "work_function_eV": {"r²SCAN+rVV10": 2.79}}, "Al₂O₃": {"is": "amorphous Al₂O₃ with 7.2 OH per nm²", "note": "This is one patch of 1.1 nm² of one glass, whose sites differ from each other and from other patches'.", "slab's_band_edges_from_the_vacuum_eV": {"r²SCAN+rVV10": {"highest_filled": -6.72, "lowest_empty": -2.14}, "HSE06-D3(BJ)": {"highest_filled": -7.6, "lowest_empty": -1.92}}}}, "precursor_on_the_clean_surfaces": {"TiN(100)": {"cell": "1.16 nm², 104 atoms before the gas, 3×3 k-points and 540 eV", "whole_molecule": {"held_by": "2 bonds between its O and the face's Ti, 1 bond between its Mo and the face's N and 2 bonds between its Cl and the face's Ti", "shortest_distances_Å": {"its O to the face's Ti": 1.91, "its Mo to the face's N": 2.03, "its Cl to the face's Ti": 2.45}, "its_most_stretched_bond": "Mo–Cl, by 13%", "binding_energy_eV": {"r²SCAN+rVV10": -4.87, "rev-vdW-DF2": -4.16, "optB88-vdW": -4.36, "spread": "0.71 eV (15%)"}, "vibrations": "calculated", "desorption": {"log10_prefactor_per_second_at_400_C": 18.5, "log10_rate_constant_per_second": {"r²SCAN+rVV10": [-27.1, -16.9, -10.5], "rev-vdW-DF2": [-20.3, -11.6, -6.1], "optB88-vdW": [-22.2, -13.1, -7.4], "spread": [6.8, 5.3]}}}, "fastest_reaction_by_r²SCAN+rVV10_at_400_C": {"equation": "MoO₂Cl₂ → MoO₂Cl* + Cl*", "doubts": ["Some of these results are doubtful; see the notes after them."], "sort": "scission of its Mo–Cl bond", "lengths_at_its_top_Å": {"Mo–Cl, parting": 4.0}, "bader_charge_of_the_gas's_atoms_at_its_end_e": -1.69, "reaction_energy_eV": {"r²SCAN+rVV10": -4.26, "rev-vdW-DF2": -3.53, "optB88-vdW": -3.77, "spread": "0.73 eV (17%)"}, "vibrations": "calculated", "log10_prefactor_per_second_at_400_C": 12.6, "notes_on_the_results": {"doubts": ["By r²SCAN+rVV10 at 400 °C its product mostly falls back, so its rate rests on the assumed further step, and would be higher if that is quicker."]}}}, "Al₂O₃": "It isn't given here."}, "inhibitor_on_the_clean_surfaces": {"TiN(100)": {"cell": "1.16 nm², 104 atoms before the gas, 3×3 k-points and 510 eV", "whole_molecule": {"held_by": "1 bond between its N and the face's Ti", "shortest_distances_Å": {"its N to the face's Ti": 2.37}, "bader_charge_of_the_bound_molecule_e": -0.05, "binding_energy_eV": {"r²SCAN+rVV10": -1.35, "rev-vdW-DF2": -1.16, "optB88-vdW": -1.31, "spread": "0.19 eV (14%)"}, "vibrations": "calculated", "desorption": {"log10_prefactor_per_second_at_400_C": 17.4, "log10_rate_constant_per_second": {"r²SCAN+rVV10": [5.7, 8.3, 9.9], "rev-vdW-DF2": [7.5, 9.7, 11.1], "optB88-vdW": [6.0, 8.6, 10.2], "spread": [1.8, 1.4, 1.2]}}}, "fastest_reaction_by_r²SCAN+rVV10_at_400_C": {"equation": "aniline → NHPh* + H*, by N–H scission, with the H going to the face's N", "doubts": ["Some of these results are doubtful; see the notes after them."], "sort": "scission of its N–H bond at the face's N", "lengths_at_its_top_Å": {"N–H, parting": 1.37, "H–N, forming": 1.25}, "bader_charge_of_the_gas's_atoms_at_its_end_e": -0.31, "reaction_energy_eV": {"r²SCAN+rVV10": -0.71, "rev-vdW-DF2": -0.42, "optB88-vdW": -0.57, "spread": "0.29 eV (41%)"}, "vibrations": "calculated and estimated", "log10_prefactor_per_second_at_400_C": 12.8, "notes_on_the_results": {"doubts": ["By r²SCAN+rVV10 at 400 °C its H could return within a second, so its rate holds only if that H is carried off."]}}, "other_reactions": [{"equation": "aniline → C₆H₆N* + H*, by C–H scission, on the face's metal atoms", "doubts": ["Some of these results are doubtful; see the notes after them."], "r²SCAN+rVV10": {"reaction_energy_eV": -0.55}, "notes_on_the_results": {"doubts": ["Its reaction energy is that of a lower form of the product, to which no way was calculated."]}}, {"equation": "aniline → C₆H₆N* + H*, by C–H scission, with the H going to the face's N", "r²SCAN+rVV10": {"reaction_energy_eV": -0.03}, "notes_on_the_results": {"doubts": ["At 400 °C its product mostly falls back."]}}]}, "Al₂O₃": {"cell": "1.11 nm², 111 atoms before the gas, 1×1 k-points and 540 eV", "whole_molecule": {"held_by": "1 bond between its N and the face's Al", "shortest_distances_Å": {"its N to the face's Al": 2.1}, "its_most_stretched_bond": "N–C, by 3%", "bader_charge_of_the_bound_molecule_e": 0.04, "binding_energy_eV": {"r²SCAN+rVV10": -1.44, "rev-vdW-DF2": -1.32, "optB88-vdW": -1.52, "HSE06-D3(BJ)": -1.51, "ωB97M-V": -1.55, "spread": "0.23 eV (16%)"}, "vibrations": "calculated", "desorption": {"log10_prefactor_per_second_at_400_C": 17.8, "log10_rate_constant_per_second": {"r²SCAN+rVV10": [5.4, 8.2, 10.0], "rev-vdW-DF2": [6.6, 9.1, 10.7], "optB88-vdW": [4.7, 7.6, 9.5], "HSE06-D3(BJ)": [4.8, 7.7, 9.6], "ωB97M-V": [7.5, 9.3]}}}, "fastest_reaction_by_r²SCAN+rVV10_at_400_C": {"equation": "OH* + aniline → NHPh* + H₂O", "sort": "condensation of its N–H with the face's O–H group", "lengths_at_its_top_Å": {"N–H, parting": 1.31, "H–O, forming": 1.21, "Al–N, forming": 1.96}, "reaction_energy_with_the_by_product_in_the_gas_eV": {"r²SCAN+rVV10": 0.28, "rev-vdW-DF2": 0.31, "optB88-vdW": 0.21, "HSE06-D3(BJ)": 0.16, "ωB97M-V": 0.24, "spread": "0.15 eV (54%)"}, "the_same_with_the_product_settled_to_a_lower_form_which_the_rates_do_not_use_eV": {"r²SCAN+rVV10": 0.14, "rev-vdW-DF2": 0.18, "optB88-vdW": 0.05, "HSE06-D3(BJ)": -0.06, "ωB97M-V": 0.05, "spread": "0.24 eV (171%)"}, "desorption_barrier_of_the_by_product_eV": {"r²SCAN+rVV10": 0.61, "rev-vdW-DF2": 0.57, "optB88-vdW": 0.6, "HSE06-D3(BJ)": 0.6, "ωB97M-V": 0.57, "spread": "0.04 eV (7%)"}, "vibrations": "calculated", "log10_prefactor_per_second_at_400_C": 12.6}, "other_reactions": [{"equation": "aniline → NHPh* + H*, by N–H scission", "r²SCAN+rVV10": {"reaction_energy_eV": -0.71}, "notes_on_the_results": {"doubts": ["At 400 °C its product mostly falls back."]}}]}}, "inhibitor_layers": {"TiN(100)": {"form": "a layer of C₆H₆N from aniline, held by N–Ti bonds (aniline → C₆H₆N* + ½ H₂)", "doubts": ["Some of these results are doubtful; see the notes after them."], "molecules_in_the_cell": 8, "height_Å": 6.5, "bonds_to_the_face": {"N–Ti": {"for_each_molecule": 1.0, "mean_Å": 1.97}}, "share_of_the_face_hidden_from_above": 0.92, "widest_opening_from_above_Å": 0.9, "widest_opening_with_one_missing_Å": 2.0, "energy_of_adding_the_first_eV": {"r²SCAN+rVV10": -1.27, "rev-vdW-DF2": -0.99, "optB88-vdW": -1.19, "spread": "0.28 eV (22%)"}, "loss_by_H₂": {"equation": "C₆H₆N* + H₂ → aniline + H*", "note": "In r²SCAN+rVV10 its top is crossed far faster than this, and the rate is set by the escape of what leaves.", "reaction_energy_with_the_by_product_adsorbed_eV": {"r²SCAN+rVV10": -0.02, "rev-vdW-DF2": 0.06, "optB88-vdW": 0.09, "spread": "0.11 eV"}, "reaction_energy_with_the_by_product_in_the_gas_eV": {"r²SCAN+rVV10": 1.66, "optB88-vdW": 1.86}, "vibrations": "calculated", "log10_rate_per_molecule_per_second": {"r²SCAN+rVV10": [-7.4], "rev-vdW-DF2": [-6.9, -3.4, -1.2], "optB88-vdW": [-9.4, -5.4, -2.8]}}, "notes_on_the_results": {"doubts": ["The program warned of the cell with 4 molecules (density in vacuum).", "The program warned of the cell with 5 molecules (density in vacuum).", "The program warned of the cell with 6 molecules (density in vacuum).", "The program warned of the cell with 7 molecules (density in vacuum).", "The program warned of the cell with 8 molecules (density in vacuum).", "The program warned of the cell with 9 molecules (density in vacuum).", "The program warned of the layer with a hole (density in vacuum)."]}}, "Al₂O₃": {"form": "a layer of C₆H₆N from aniline, held by N–Al bonds, in place of some of the face's OH (aniline + OH* → C₆H₆N* + H₂O)", "molecules_in_the_cell": 5, "bonds_to_the_face": {"N–Al": {"for_each_molecule": 1.4, "mean_Å": 1.93}}, "hydrogen_bonds": {"the face's O–H to its N": {"for_each_molecule": 0.4, "mean_Å": 2.1}}, "share_of_the_face_hidden_from_above": 0.94, "widest_opening_from_above_Å": 1.5, "widest_opening_with_one_missing_Å": 2.7, "face's_protons_left_in_the_cell": {"O–H": 3}, "energy_of_adding_the_first_eV": {"r²SCAN+rVV10": 0.14, "rev-vdW-DF2": 0.19, "optB88-vdW": 0.05, "HSE06-D3(BJ)": -0.06, "ωB97M-V": 0.06, "spread": "0.25 eV (179%)"}, "loss_by_heat": {"equation": "C₆H₆N* + H* → aniline", "doubts": ["Some of these results are doubtful; see the notes after them."], "note": "In r²SCAN+rVV10 its top is crossed far faster than this, and the rate is set by the escape of what leaves.", "reaction_energy_with_the_by_product_adsorbed_eV": {"r²SCAN+rVV10": -0.53, "rev-vdW-DF2": -0.49, "optB88-vdW": -0.52, "HSE06-D3(BJ)": -0.57, "ωB97M-V": -0.64, "spread": "0.15 eV (28%)"}, "reaction_energy_with_the_by_product_in_the_gas_eV": {"r²SCAN+rVV10": 1.11, "rev-vdW-DF2": 1.03, "optB88-vdW": 1.32, "HSE06-D3(BJ)": 1.11, "ωB97M-V": 1.23, "spread": "0.29 eV (26%)"}, "vibrations": "calculated", "log10_rate_per_molecule_per_second": {"r²SCAN+rVV10": [4.2, 7.5, 9.5], "rev-vdW-DF2": [5.4, 8.4, 10.2], "optB88-vdW": [6.0, 8.3], "HSE06-D3(BJ)": [3.9, 7.2, 9.2], "ωB97M-V": [2.1, 5.8, 8.1]}, "notes_on_the_results": {"doubts": ["The layer is crowded, in that its weakest molecule gains 0.3 eV less than a lone one in r²SCAN+rVV10. Any one molecule's loss can relieve that, so a fast loss may only thin the layer."]}}, "loss_by_H₂": {"equation": "C₆H₆N* + H₂ → aniline + H*", "doubts": ["Some of these results are doubtful; see the notes after them."], "reaction_energy_with_the_by_product_in_the_gas_eV": {"r²SCAN+rVV10": 1.55, "rev-vdW-DF2": 1.4, "optB88-vdW": 1.68, "HSE06-D3(BJ)": 1.52, "ωB97M-V": 1.68, "spread": "0.28 eV (18%)"}, "vibrations": "calculated", "log10_rate_per_molecule_per_second": {"r²SCAN+rVV10": [-12.8, -9.1, -6.8], "rev-vdW-DF2": [-12.7, -9.0, -6.7], "optB88-vdW": [-12.9, -9.2, -6.8], "HSE06-D3(BJ)": [-13.0, -9.3, -6.9], "ωB97M-V": [-14.3, -10.2, -7.7], "spread": [1.2, 1.0]}, "notes_on_the_results": {"doubts": ["The layer is crowded, in that its weakest molecule gains 0.3 eV less than a lone one in r²SCAN+rVV10. Any one molecule's loss can relieve that, so a fast loss may only thin the layer."]}}, "notes_on_the_results": {"doubts": ["At 200 °C, with the inhibitor at 100 Pa and what it gives off at 0.1 Pa, this layer's free energy is about 1.2 eV a cell above that of the clean face, by r²SCAN+rVV10 and a lone molecule's thermal terms. So it would fill only with more of the inhibitor, or less of that gas."]}}}, "precursor_on_a_full_layer": {"TiN(100)": {"cell": "1.78 nm², with 264 atoms in the slab and its layer, 2×2 k-points and a cutoff of 540 eV", "not_searched": ["The products of scission of its Mo–Cl bond didn't keep their bonds as DFT relaxed them."], "whole_molecule": {"held_by": "no bond or hydrogen bond, going by distances", "shortest_distances_Å": {"its O to an inhibitor's H": 2.52}, "height_of_its_Mo_above_the_undisturbed_layer's_highest_heavy_atom_Å": 3.2, "bader_charge_of_the_bound_molecule_e": -0.28, "binding_energy_eV": {"r²SCAN+rVV10": -0.41, "rev-vdW-DF2": -0.35, "optB88-vdW": -0.48, "spread": "0.13 eV (32%)"}, "vibrations": "estimated", "desorption": {"log10_rate_constant_per_second": {"r²SCAN+rVV10": ["at once", "at once", "at once"], "rev-vdW-DF2": ["at once", "at once", "at once"], "optB88-vdW": ["at once", "at once", "at once"]}}}, "notes_on_the_results": {"doubts": ["The whole precursor binds more strongly once it has entered between the inhibitors, which is listed as a reaction."]}}, "Al₂O₃": {"note": "These take the layer as given, though r²SCAN+rVV10 doesn't show it to stay at 250 or 400 or 550 °C.", "cell": "1.11 nm², with 166 atoms in the slab and its layer, 1×1 k-points and a cutoff of 540 eV", "whole_molecule": {"held_by": "no bond or hydrogen bond, going by distances", "shortest_distances_Å": {"its Mo to an inhibitor's H": 3.23}, "height_of_its_Mo_above_the_undisturbed_layer's_highest_heavy_atom_Å": 2.5, "bader_charge_of_the_bound_molecule_e": -0.03, "binding_energy_eV": {"r²SCAN+rVV10": -0.31, "rev-vdW-DF2": -0.26, "optB88-vdW": -0.39, "HSE06-D3(BJ)": -0.38, "spread": "0.13 eV (42%)"}, "vibrations": "estimated", "desorption": {"log10_rate_constant_per_second": {"r²SCAN+rVV10": ["at once", "at once", "at once"], "rev-vdW-DF2": ["at once", "at once", "at once"], "optB88-vdW": ["at once", "at once", "at once"], "HSE06-D3(BJ)": ["at once", "at once", "at once"]}}}, "other_reactions": [{"equation": "O–H* + MoO₂Cl₂ → O–MoO₂Cl* + HCl", "doubts": ["Some of these results are doubtful; see the notes after them."], "r²SCAN+rVV10": {"reaction_energy_with_the_by_product_in_the_gas_eV": 0.82}, "notes_on_the_results": {"doubts": ["Its saddle wasn't followed down to the reactants and the products.", "In the learned potential its products didn't keep the equation's bonds while they lay together on the surface, so only their energy apart is given.", "Other bonds changed too, or an inhibitor was pushed up, and the energies include that."]}}]}}, "precursor_on_a_layer_with_one_molecule_missing": {"TiN(100)": {"cell": "1.78 nm², with 251 atoms in the slab and its layer, 2×2 k-points and a cutoff of 540 eV", "not_searched": ["No further reaction was searched, since in the learned potential the precursor reacts freely with the face itself."], "whole_molecule": {"held_by": "bonding of its O to the face's Ti, bonding of its Mo to the face's N, bonding of its Cl to the face's Ti, bonding of its Mo to an inhibitor's N, hydrogen bonding of its Cl to an inhibitor's H and hydrogen bonding of its O to an inhibitor's H", "shortest_distances_Å": {"its Mo to the face's N": 2.1, "its O to the face's Ti": 1.85}, "bader_charge_of_the_bound_molecule_e": -1.25, "binding_energy_eV": {"r²SCAN+rVV10": -3.96, "rev-vdW-DF2": -3.45, "optB88-vdW": -3.73, "spread": "0.51 eV (13%)"}, "vibrations": "estimated", "desorption": {"log10_prefactor_per_second_at_400_C": 19.1, "log10_rate_constant_per_second": {"r²SCAN+rVV10": [-18.4, -10.0, -4.7], "rev-vdW-DF2": [-13.5, -6.2], "optB88-vdW": [-16.1, -8.3, -3.3]}}}, "fastest_reaction_by_r²SCAN+rVV10_at_400_C": {"equation": "MoO₂Cl₂ → MoO₂Cl* + Cl*", "doubts": ["Some of these results are doubtful; see the notes after them."], "sort": "scission of its Mo–Cl bond", "lengths_at_its_top_Å": {"Mo–Cl, parting": 4.0}, "reaction_energy_eV": {"r²SCAN+rVV10": -3.22, "rev-vdW-DF2": -2.74, "optB88-vdW": -3.03, "spread": "0.48 eV (15%)"}, "vibrations": "from the clean face and estimated", "log10_prefactor_per_second_at_400_C": 13.2, "notes_on_the_results": {"doubts": ["By r²SCAN+rVV10 at 400 °C its product mostly falls back, so its rate rests on the assumed further step, and would be higher if that is quicker."]}}}, "Al₂O₃": {"note": "These take the layer as given, though r²SCAN+rVV10 doesn't show it to stay at 250 or 400 or 550 °C.", "cell": "1.11 nm², with 155 atoms in the slab and its layer, 1×1 k-points and a cutoff of 540 eV", "doubts": ["Some of these results are doubtful; see the notes after them."], "whole_molecule": {"held_by": "bonding of its O to the face's Al, bonding of its Mo to an inhibitor's N, hydrogen bonding of its Cl to the face's H and hydrogen bonding of its O to the face's H", "shortest_distances_Å": {"its Cl to the face's H": 2.28, "its Mo to an inhibitor's N": 2.33, "its O to the face's Al": 1.93}, "height_of_its_Mo_above_the_undisturbed_layer's_highest_heavy_atom_Å": -2.7, "bader_charge_of_the_bound_molecule_e": -0.4, "binding_energy_eV": {"r²SCAN+rVV10": -0.62, "rev-vdW-DF2": -0.4, "optB88-vdW": -0.68, "HSE06-D3(BJ)": -0.57, "spread": "0.28 eV (45%)"}, "vibrations": "estimated", "desorption": {"log10_rate_constant_per_second": {"r²SCAN+rVV10": [12.2, "at once", "at once"], "rev-vdW-DF2": ["at once", "at once", "at once"], "optB88-vdW": [11.7, "at once", "at once"], "HSE06-D3(BJ)": [12.7, "at once", "at once"]}}}, "other_reactions": [{"equation": "[C₆H₅N]H* + MoO₂Cl₂ → [C₆H₅N]MoO₂Cl* + HCl, where the inhibitor's group is in square brackets", "r²SCAN+rVV10": {"reaction_energy_with_the_by_product_in_the_gas_eV": -0.07}}], "notes_on_the_results": {"doubts": ["D3's coefficients for Mo switch near these structures, by a step of about 0.14 eV for each such atom, so HSE06-D3(BJ)'s values are less sure."]}}}, "comparison": {"about": "These are calculated steps on ideal slabs, and no forecast of whether or where a film grows, even where the methods agree. A rule that we built on such steps called 22 of 50 published cases of selective deposition rightly (44%), where always saying “no selectivity” gets 25. What follows comes from the same states as the rates above. The precursor's uptake is how often an empty site gains it for at least a second. Where the bound molecule stays that long, every collision is assumed to count, less any that a calculated saddle before that state turns back. Otherwise it's the collisions times the chance of its likeliest reaction that leaves its central atom there. It has a range where a product can fall back or carry that atom off, or where the whole molecule, if it ignored its neighbours, would fill most sites but leaves within a second, as the further step that uses that state up takes a second or no time. Where r²SCAN+rVV10 has a by-product leave within that second, its calculated exit is the further step, and gives no range. By our own criterion the inhibitor stays where a lone molecule takes the layer's form within 100 s at 100 Pa, and then can't return to the gas within a second. A form that loses an H to a metal, or an acidic one to a bare metallic nitride's N or a metal's adsorbed O (whose hop to the metal is assumed), stays instead unless it's over 0.2 eV uphill in free energy, with that H adsorbed or gone as H₂ at 0.1 Pa, and always where we lack the H's energy. The layer is then taken to be complete, unless heat removes one of its molecules, or takes one over the top of a scission on a metal (other than a β hydrogen's), within a second, which may only thin it, and the precursor then has no rate. Nor has it where a form that wouldn't last crosses such a top, or loses one of two fragments other than H, sooner than it returns to the gas. Otherwise, where no form stays the surface is taken to be clean, though a few molecules may still break there, and where only another form does, whose layer wasn't calculated, the precursor has no rate. A layer is full by our own cut-off on what a further molecule gains, and a missing molecule's site is as it was before the inhibitor came. Further bonds, cross-links and reactions of a molecule's leftover ligands are left out, and only a few sorts of loss were searched. A form that has given off a by-product is assumed not to return, though on a hydroxylated oxide it might, by taking a neighbouring OH's proton.", "the_inhibitor's_fate": {"TiN(100)": {"note": "These leave out its decomposition, which has no calculated rate.", "r²SCAN+rVV10": ["stays unless it decomposes", "stays unless it decomposes", "stays unless it decomposes"], "rev-vdW-DF2": ["stays unless it decomposes", "stays unless it decomposes", "stays but may not fill its layer"], "optB88-vdW": ["stays unless it decomposes", "stays unless it decomposes", "stays unless it decomposes"]}, "Al₂O₃": {"r²SCAN+rVV10": ["thins or decomposes", "thins or decomposes", "thins or decomposes"], "rev-vdW-DF2": ["reacts too slowly to stay", "thins or decomposes", "thins or decomposes"], "optB88-vdW": ["thins or decomposes", "thins or decomposes", "thins or decomposes"], "HSE06-D3(BJ)": ["thins or decomposes", "thins or decomposes", "thins or decomposes"], "ωB97M-V": ["reacts too slowly to stay", "thins or decomposes", "thins or decomposes"]}}, "at_400_C": {"the inhibitor": "By r²SCAN+rVV10, on TiN(100) the inhibitor stays unless it decomposes, and on Al₂O₃ it thins or decomposes. On TiN(100) the layer's form lasts only if the H that it loses is carried off. On TiN(100) no rate is given for the layer's loss by heat. On Al₂O₃ heat removes a better-held molecule of the layer in about 10^-7 s (C₆H₆N* + H* → aniline, +1.1 eV). What that leaves can differ from the calculated gap."}}, "run_times": {"about": "Measured hours of all the calculations that this pair draws on, most of which other records share. A card is a GPU.", "programs": ["dft", "dft", "PET-MAD-S 1.6.0", "dft-python", "simple-dftd3 1.7"], "r²SCAN+rVV10": {"core_hours": 1035.02}, "rev-vdW-DF2": {"core_hours": 170.96}, "optB88-vdW": {"core_hours": 160.4}, "HSE06-D3(BJ)": {"core_hours": 2.26, "card_hours": 0.16}, "ωB97M-V": {"core_hours": 6.16, "card_hours": 0.17}, "searches, and other runs": {"core_hours": 765.85, "card_hours": 0.25}}}